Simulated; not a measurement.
{"formula": "Y8NSe3S4", "space_group": "R-3m", "property": "Bader charges", "method": {"name": "r²SCAN, with Bader's analysis of the density", "program": "our DFT code", "known_error": "In our tests on over 100 crystals, our DFT code's and VASP's mean charges of an element differed by 0.01 e in the median, and by about 0.3 e at most, in perchlorates, where our DFT code's match a calculation with all the electrons."}, "notes": ["Sites are numbered by element in the order of the structure's list, and are given only where an element's atoms differ by 0.05 e or more.", "A Bader charge is not an oxidation state: in a salt it's usually smaller, and in an alloy it also counts how the atoms share the space.", "Our own script averages the atoms' charges, and gives any maximum of the density on a bond between two like atoms of a non-metal or metalloid to those atoms.", "Electrons between the atoms, as in an electride, count as an atom's unless the density has a maximum there."], "structure": {"cell": {"a": 7.895, "c": 19.089}, "sites": [["Y", "6c", 0, 0, 0.2428], ["Y", "18h", 0.1475, 0.8525, 0.0792], ["N", "3a", 0, 0, 0], ["Se", "9e", 0.5, 0, 0], ["S", "3b", 0, 0, 0.5], ["S", "9d", 0.5, 0, 0.5]], "relaxed_in": "r²SCAN", "starting_structure": "a calculated one from the Alexandria database"}, "values": {"mean_charges_e": {"Y": 1.71, "N": -2.15, "Se": -1.58, "S": -1.71}, "charges_of_unlike_sites_e": {"S1": -1.52, "S2": -1.77}, "mean_basin_volumes_Å3": {"Y": 15.5, "N": 18.9, "Se": 30.0, "S": 27.6}}, "ground_state": {"method": "r²SCAN", "program": "our DFT code", "energy_above_hull_meV_per_atom": 58, "magnetic_order": "none"}, "run_times": {"this_property": ["Our DFT code, r²SCAN single point with Bader charges (16 atoms, 9×9×9 k-mesh): 28 s on 16 vCPUs (AMD EPYC)."]}}